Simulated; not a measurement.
{"step": "Si3H8* → SiH3SiHSiH3* + H*", "covered_by": "PF3*, 3 in the cell, or 3.1 a nm²", "face": "CsCl-type RuSi(110)", "about": "Part of a network of reactions for the thermal atomic layer deposition of RuSi on itself. The slab was cut from the crystal at rev-vdW-DF2's lattice (a = 2.931 Å), and is 6.3 Å thick, with its lowest 50% of atoms held and Ru and Si outermost. In rev-vdW-DF2 it had the lowest surface energy of 8 endings of 5 low-index faces that aren't polar, each in its smallest cell, at chemical potentials midway between those of the film's equilibria with its two neighbouring solids. In rev-vdW-DF2's tests of this slab with Cl, CO and an adatom, a finer k-mesh than the energies' moved an energy of adsorption by up to 0.03 eV (1.5%), a wider cell (where the site was the same) by 0.02 eV (1.1%), and more held layers by 0.04 eV (2.2%), where the percentages are of those energies' mean size. The film is taken to be this form of the crystal, though it may grow in another, or be amorphous.", "method": "Plane-wave PAW DFT in our DFT code. rev-vdW-DF2 made the structures and vibrations, from starts that learned potentials proposed, and r²SCAN+rVV10, optB88-vdW and RPBE are single points on those structures. optB88-vdW is close kin to rev-vdW-DF2, so their agreement shows little. RPBE has no dispersion, so it binds large fragments too weakly, to the slab and to each other. A star marks what is adsorbed. Energies are electronic, with no zero-point energy unless they say so. PET-MAD ran with D3 dispersion. The slab is Ru32Si32, with its lowest 32 atoms held, in a cell of 0.97 nm² by 25 Å, with a dipole correction. Its k-mesh is 2×2 shifted for structures and 3×3 for energies, which are extrapolated from a Gaussian smearing of 0.2 eV. Each energy had a search for lower electronic states. rev-vdW-DF2's also tested for a magnet, and the other methods have spin only where it found one. In a bond or a structure the slab's atoms are marked (s) and the layer's (l), and z is from the slab's highest atom under the layer alone. Atoms count as bonded within 1.22 times the sum of their covalent radii plus 0.1 Å, and hollows of different stacking aren't told apart. Wavenumbers are with the slab held still, so by the reduced mass the stretch of a bond to one of its atoms is too low, by up to about half where that atom is much the lighter. The layer is held still too, so the stretch of a heavy atom's bond to one of its light atoms can be several times too low. The layer's copies are spectators, and whatever the equation names is added to them. Every structure has that same count, which stay whole on the slab but are arranged anew, and its energy is taken against the layer alone, as its own search arranged it, which needn't be the lowest way. What is added can squeeze the spectators into the rest of a small cell, which can cost more than on a wide face at this coverage. Only a metal atom that is added, bare or in a complex, may bond to spectators, and not if one of its ligands is their like. Any other bond to one counts as another species, and so as another step. Whether such a layer would form, or last at a process's temperature, isn't tested here. Each reactant and product is at its lowest found, in a cell of its own with the whole layer. But Si3H8* was sought by landing the free molecule, so a lower form may lie behind a barrier. A path may pass through such a form, and the values still count from the given one.", "the_layer_alone_in_rev-vdW-DF2": {"copies_by_their_bonds": {"P to 1 Ru": 3}}, "search": "The learned potential PET-MAD began 18 scans and 40 guesses with the bonds half made, tried tops in 96 further arrangements of the spectators, and refined the lowest. A further search put DFT's top on the clean face among the spectators. DFT tried only the lowest few paths, and a lower one may exist. Moves between sites, of the spectators too, are taken to be faster than the step.", "known_errors": ["Against 15 barriers of small molecules on Ru, Rh, Ir and NiAl, derived from measurements (three are those of functionals that match molecular beams, one of them RPBE), the mean absolute error was 0.41 eV (46% of the mean size) in rev-vdW-DF2, 0.50 (55%) in r²SCAN+rVV10, 0.35 (39%) in optB88-vdW and 0.16 (18%) in RPBE. On average rev-vdW-DF2 put the 7 from the gas 0.56 eV (77%) too low, the 5 splittings on the surface 0.29 eV (31%) too low and the 3 recombinations 0.28 eV (22%) too high. In rev-vdW-DF2, 29 differences between them of over 0.2 eV (0.87 on average) were 58% off, and 86% had the right sign. So rev-vdW-DF2 missed our pass mark (0.2 eV and 25%, with differences under 50% off and 85% right in sign). RPBE met it. Trends between faces are barely tested. No measured case had a halogen, a precursor or a large ligand, or was on Mo or a silicide.", "That check is of clean faces. Among spectators only two values were checked, water's binding among O on Ru and CO's barrier to burning among O on Rh (with 0.44 of a layer, against the measured 0.5), and the mean absolute error was 0.18 eV (20% of the mean size) in rev-vdW-DF2, 0.33 (37%) in r²SCAN+rVV10, 0.18 (21%) in optB88-vdW and 0.27 (30%) in RPBE. These are too few for a pass.", "A lower arrangement may exist. A fragment that is no step's reactant has seldom had such a start.", "Of 161 random states and tops on covered faces, a search twice as long from another seed found one lower by over 0.1 eV for 29 (18%), by 1.12 eV at most, and only a higher one for 25. It found one for 1 of the 2 that had none.", "In 14 random cases with no spin in the narrower cells, VASP's r²SCAN+rVV10 gave the saddles' heights over their two ends within 0.008 eV of this program's on average (1.0% of their mean size), and 0.04 eV at worst."], "outcome": "The top is a saddle that was converged on DFT's forces, with a negative curvature along its mode. DFT relaxations from its two sides gave the structures before and after it. Those could stop at 0.05 eV/Å, so either may be a shelf and no true minimum.", "top_above_the_reactants_eV": {"covered": {"rev-vdW-DF2": 0.63, "r²SCAN+rVV10": 0.68, "optB88-vdW": 0.73, "RPBE": 0.48, "range": "0.25 eV, 40% of their mean size (0.10 eV without RPBE)"}, "clean": {"rev-vdW-DF2": 0.67, "r²SCAN+rVV10": 0.69, "optB88-vdW": 0.6, "RPBE": 0.7}}, "top_above_the_free_molecule_eV": {"covered": {"rev-vdW-DF2": -1.66, "r²SCAN+rVV10": -1.93, "optB88-vdW": -1.37, "RPBE": 0.18, "range": "2.11 eV, 164% of their mean size (0.56 eV without RPBE)", "signs": "differ, but only by RPBE's"}, "clean": {"rev-vdW-DF2": -3.2, "r²SCAN+rVV10": -3.55, "optB88-vdW": -2.88, "RPBE": -1.65}}, "top_above_the_products_eV": {"covered": {"rev-vdW-DF2": 0.73, "r²SCAN+rVV10": 0.83, "optB88-vdW": 0.84, "RPBE": 0.52, "range": "0.32 eV, 44% of their mean size (0.11 eV without RPBE)"}, "clean": {"rev-vdW-DF2": 0.32, "r²SCAN+rVV10": 0.37, "optB88-vdW": 0.11, "RPBE": 0.31}}, "rise_of_the_top_from_the_clean_face_eV": {"rev-vdW-DF2": 1.53, "r²SCAN+rVV10": 1.62, "optB88-vdW": 1.51, "RPBE": 1.83, "range": "0.32 eV, 20% of their mean size (0.11 eV without RPBE)", "signs": "agree"}, "entrance": "PET-MAD pressed the molecule through the layer onto the slab and lifted it off in several ways, and DFT relaxed only the highest point of the lowest one or two, with the height of its centre held and springs that keep its bonds from stretching far, which can raise it. A point whose layer then moved by over 0.8 Å is passed over, so the easiest way in may be lower. It lay 4.7 Å from the slab, and at -0.23 eV against the free molecule in rev-vdW-DF2. So no clear barrier over the gas was seen, but the potential may hide one further in.", "rates": {"about": "By transition-state theory, at kT/h over the highest in free energy of the top and the two sides, with no tunnelling, diffusion or count of equivalent paths. Where two fragments meet, a constant is per site, and is to be multiplied by both coverages. The adsorbate's atoms vibrate harmonically on a rigid slab, with imaginary modes and those under 50 cm⁻¹ raised to that, which understates the entropy of what is loosely bound. They leave out the layer's own vibrations and the entropy of its arrangements.", "°C": [200, 300, 400], "forward": {"rev-vdW-DF2_zero_point_change_to_the_top_eV": -0.09, "rev-vdW-DF2_prefactor_over_the_top_at_300_°C_per_s": "4.9e+12", "log10_rate_constant_per_s": {"rev-vdW-DF2": [7.0, 8.0, 8.7], "r²SCAN+rVV10": [6.4, 7.5, 8.3], "optB88-vdW": [5.8, 7.1, 7.9], "RPBE": [8.6, 9.3, 9.9], "range": [2.8, 2.2, 2.0], "range_without_RPBE": [1.2, 0.9, 0.8]}}, "backward": {"rev-vdW-DF2_zero_point_change_to_the_top_eV": -0.06, "rev-vdW-DF2_prefactor_over_the_top_at_300_°C_per_s": "3.2e+12", "log10_rate_constant_per_s": {"rev-vdW-DF2": [5.4, 6.6, 7.5], "r²SCAN+rVV10": [4.3, 5.7, 6.7], "optB88-vdW": [4.2, 5.7, 6.7], "RPBE": [7.6, 8.5, 9.1], "range": [3.4, 2.8, 2.4], "range_without_RPBE": [1.2, 0.9, 0.8]}}, "from_the_gas": {"about": "Of an ideal gas that is trapped at every collision, and then either leaves or takes this step, on 15 sites a nm². It assumes a free way to where the path begins, which may be a ready hole in the layer, so the real chance may be orders of magnitude lower.", "collisions_per_site_and_s_at_10_Pa": [8400.0, 7600.0, 7000.0], "log10_chance_per_collision_if_the_way_in_is_free": {"rev-vdW-DF2": [0.0, 0.0, 0.0], "r²SCAN+rVV10": [0.0, 0.0, 0.0], "optB88-vdW": [0.0, 0.0, 0.0], "RPBE": [-8.1, -7.8, -7.5], "range": [8.1, 7.8, 7.5], "range_without_RPBE": [0.0, 0.0, 0.0]}}}, "in_rev-vdW-DF2": {"apart": {"Si3H8*": "Si to 2 Ru and 1 Si; H to 1 Ru (×2); Si to 2 Ru", "H*": "H to 1 Ru", "SiH3SiHSiH3*": "Si to 2 Ru and 1 Si; Si to 2 Ru; H to 1 Ru"}, "along_the_path": {"before": {"eV_against_the_top_on_the_structures_mesh": -0.55, "parting_Si5–H6_Å": 1.5, "bonded": "Si to 2 Ru and 1 Si; H to 1 Ru (×2); Si to 2 Ru"}, "top": {"eV_against_the_top_on_the_structures_mesh": 0.0, "parting_Si5–H6_Å": 2.17, "bonded": "Si to 2 Ru and 1 Si; H to 1 Si; H to 1 Ru (×2); Si to 2 Ru"}, "after": {"eV_against_the_top_on_the_structures_mesh": -0.74, "parting_Si5–H6_Å": 3.76, "bonded": "Si to 2 Ru and 1 Si; H to 1 Ru (×3); Si to 2 Ru"}}, "at_the_top": {"bonds_to_the_slab_Å": {"Si5–Ru(s)": [2.38, 2.42], "Si5–Si(s)": [2.43], "H6–Si(s)": [1.67], "H7–Ru(s)": [1.73], "Si8–Ru(s)": [2.4, 2.56], "H9–Ru(s)": [1.72]}, "own_bonds_Å": {"Si1–H2": 1.49, "Si1–H3": 1.49, "Si1–H4": 1.49, "Si1–Si5": 2.36, "Si5–H7": 1.78, "Si5–Si8": 2.81, "Si8–H9": 1.68, "Si8–H10": 1.5, "Si8–H11": 1.49}, "bader_charge_e": 0.11, "bader_charges_e": {"Si1": 2.2, "Si5": 0.42, "Si8": 1.91}, "work_function_eV": {"the_layer_alone": 5.3, "with_it": 4.75}, "wavenumbers_cm-1": "852i 71 108 128 175 190 198 203 274 309 318 474 494 501 511 525 647 691 756 826 878 909 912 956 1272 1363 1567 1616 2112 2148 2162 2182 2198", "to_the_nearest_spectators_Å": ["H9–F(l) 2.31", "Si1–F(l) 2.99", "Si1–F(l) 3.74"], "structure_Å": "Si1 0.00 0.00 4.05; H2 0.70 -1.25 4.47; H3 -1.38 0.02 4.60; H4 0.77 1.19 4.49; Si5 -0.07 -0.06 1.69; H6 -2.10 0.60 1.28; H7 1.60 0.54 1.55; Si8 -1.17 -2.64 1.90; H9 -1.97 -4.07 1.55; H10 -2.20 -1.94 2.74; H11 -0.25 -3.27 2.88; Si(s) -1.27 1.09 -0.08; Ru(s) 1.25 0.85 -0.12; Ru(s) -0.24 -1.64 -0.08; Ru(s) -2.10 -3.85 -0.15; F(l) -3.08 -5.34 3.14; F(l) -1.36 2.48 3.09; F(l) 3.35 -1.29 2.98"}}, "doubts": ["Some of these results are doubtful; see the notes after them."], "notes_on_the_results": {"doubts": ["On PET-MAD 23 of 56 starts of Si3H8* broke up, so it may split where it reaches the slab, as most of those starts put it in a ready hole in the layer. Its state is only the lowest that stayed whole.", "On PET-MAD 82 of 112 starts of Si3H8* on the clean face broke up, so it may split as it lands. Its state is only the lowest that stayed whole.", "In rev-vdW-DF2 1 of 6 starts of SiH3SiHSiH3* didn't stay as they were. The lowest of those became SiH3SiHSiH2* + H*, 0.14 eV above the given state, which may be short-lived.", "In rev-vdW-DF2 1 of 6 starts of SiH3SiHSiH3* on the clean face didn't stay as they were. The lowest of those became SiH3SiHSiH2* + H*, 0.81 eV above the given state, which may be short-lived.", "The clean face's top moves an atom of the slab by 0.78 Å, so it doesn't simply lie on the face as that was cut."]}, "run_times": ["a search for a fragment's layers with the learned potential PET-MAD (96 atoms): 1,677 s on 16 vCPUs (AMD EPYC).", "anneals by molecular dynamics, and relaxations with a learned potential, and not DFT (76 atoms): 158 s on one shared H100.", "relaxations with a learned potential, and not DFT (76 atoms): 2 s on one shared H100.", "rev-vdW-DF2 relaxation of a slab in our DFT code, 5 runs (76 atoms): 56 to 110 s each on 16 vCPUs (AMD EPYC, Intel Xeon).", "rev-vdW-DF2 single point on a slab in our DFT code, with a search for lower electronic states, 4 runs (76 to 87 atoms): 26 to 719 s each on 16 vCPUs (AMD EPYC, Intel Xeon).", "a search for a fragment's poses with the learned potential PET-MAD (75 atoms): 944 s on 16 vCPUs (AMD EPYC).", "a search for a step's saddles with the learned potential PET-MAD, 3 runs (75 to 87 atoms): 348 to 2,142 s each on 16 vCPUs (AMD EPYC, Intel Xeon).", "a search for a fragment's poses among spectators with the learned potential PET-MAD (87 atoms): 575 s on 16 vCPUs (AMD EPYC).", "rev-vdW-DF2 search for a saddle and its ends in our DFT code, with the learned potential PET-MAD choosing the steps, 2 runs (87 atoms): 541 to 802 s each on 16 vCPUs (Intel Xeon).", "r²SCAN+rVV10 single point on a slab in our DFT code, with a search for lower electronic states, 2 runs (76 to 87 atoms): 162 to 335 s each on 16 vCPUs (Intel Xeon).", "optB88-vdW single point on a slab in our DFT code, with a search for lower electronic states, 2 runs (76 to 87 atoms): 61 to 74 s each on 16 vCPUs (Intel Xeon).", "RPBE single point on a slab in our DFT code, with a search for lower electronic states, 2 runs (76 to 87 atoms): 35 to 37 s each on 16 vCPUs (Intel Xeon).", "rev-vdW-DF2 force constants of an adsorbate by finite differences in our DFT code, 2 runs (87 atoms): 481 to 584 s each on 16 vCPUs (Intel Xeon)."]}